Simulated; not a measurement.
{"formula": "C7H8Cl3N", "space_group": "P2_1/c", "property": "electric field gradients and quadrupole couplings", "method": {"name": "r²SCAN+rVV10", "program": "dft", "known_error": "In our tests on 74 crystals, 83 quadrupole couplings of various elements lay typically 10% from the measured ones, and within 25% four times in five, though small ones can be far off."}, "notes": ["The gradients are for atoms at rest. Vzz is the tensor's principal value of largest size. A coupling is the size of eQVzz/h, for the isotope's tabulated quadrupole moment Q (Stone, IAEA, INDC(NDS)-0833, 2021). A site's number counts its element's sites in the structure's order.", "Our tests had no ²H, and no ¹⁴N in a molecule. Where water or a CH₃, NH₃ or NH₄ group turns, a measured coupling is an average, and can be far smaller.", "The remaining notes are on the crystal's structure and ground state.", "In a crystal of molecules, the gap in r²SCAN+rVV10 was typically 35 to 45% narrower than by G₀W₀ in our tests."], "values": {"sites": {"C1": {"Vzz_1e21_V_per_m2": -3.06, "asymmetry": 0.76}, "C2": {"Vzz_1e21_V_per_m2": 3.36, "asymmetry": 0.26}, "C3": {"Vzz_1e21_V_per_m2": 4.46, "asymmetry": 0.51}, "C4": {"Vzz_1e21_V_per_m2": -2.93, "asymmetry": 0.74}, "C5": {"Vzz_1e21_V_per_m2": 4.48, "asymmetry": 0.11}, "C6": {"Vzz_1e21_V_per_m2": 4.61, "asymmetry": 0.48}, "C7": {"Vzz_1e21_V_per_m2": 3.09, "asymmetry": 0.24}, "H1": {"Vzz_1e21_V_per_m2": 1.98, "asymmetry": 0.22, "isotope": "2H", "quadrupole_coupling_size_MHz": 0.137, "highest_NQR_line_MHz": 0.11}, "H2": {"Vzz_1e21_V_per_m2": 2.82, "asymmetry": 0.06, "isotope": "2H", "quadrupole_coupling_size_MHz": 0.195, "highest_NQR_line_MHz": 0.149}, "H3": {"Vzz_1e21_V_per_m2": 2.6, "asymmetry": 0.05, "isotope": "2H", "quadrupole_coupling_size_MHz": 0.179, "highest_NQR_line_MHz": 0.137}, "H4": {"Vzz_1e21_V_per_m2": 2.7, "asymmetry": 0.02, "isotope": "2H", "quadrupole_coupling_size_MHz": 0.187, "highest_NQR_line_MHz": 0.141}, "H5": {"Vzz_1e21_V_per_m2": 2.65, "asymmetry": 0.04, "isotope": "2H", "quadrupole_coupling_size_MHz": 0.183, "highest_NQR_line_MHz": 0.139}, "H6": {"Vzz_1e21_V_per_m2": 2.74, "asymmetry": 0.01, "isotope": "2H", "quadrupole_coupling_size_MHz": 0.189, "highest_NQR_line_MHz": 0.142}, "H7": {"Vzz_1e21_V_per_m2": 2.58, "asymmetry": 0.04, "isotope": "2H", "quadrupole_coupling_size_MHz": 0.179, "highest_NQR_line_MHz": 0.136}, "H8": {"Vzz_1e21_V_per_m2": 2.78, "asymmetry": 0.03, "isotope": "2H", "quadrupole_coupling_size_MHz": 0.192, "highest_NQR_line_MHz": 0.146}, "N": {"Vzz_1e21_V_per_m2": 2.24, "asymmetry": 0.13, "isotope": "14N", "quadrupole_coupling_size_MHz": 1.11, "highest_NQR_line_MHz": 0.865}, "Cl1": {"Vzz_1e21_V_per_m2": 36.8, "asymmetry": 0.01, "Vzz_axis": "towards a neighbouring C", "isotope": "35Cl", "quadrupole_coupling_size_MHz": 72.7, "highest_NQR_line_MHz": 36.4}, "Cl2": {"Vzz_1e21_V_per_m2": 2.95, "asymmetry": 0.21, "Vzz_axis": "towards a neighbouring H", "isotope": "35Cl", "quadrupole_coupling_size_MHz": 5.82, "highest_NQR_line_MHz": 2.93}, "Cl3": {"Vzz_1e21_V_per_m2": 37.0, "asymmetry": 0.05, "Vzz_axis": "towards a neighbouring C", "isotope": "35Cl", "quadrupole_coupling_size_MHz": 73.1, "highest_NQR_line_MHz": 36.5}}}, "structure": {"cell": {"a": 7.113, "b": 14.447, "c": 8.341, "beta": 98.11}, "sites": [["C", "4e", 0.01, 0.1751, 0.3341], ["C", "4e", 0.1034, 0.6047, 0.2385], ["C", "4e", 0.212, 0.1633, 0.4042], ["C", "4e", 0.2483, 0.72, 0.7047], ["C", "4e", 0.2937, 0.6226, 0.292], ["C", "4e", 0.3076, 0.6218, 0.6925], ["C", "4e", 0.3666, 0.7108, 0.2759], ["H", "4e", 0.0264, 0.1877, 0.9015], ["H", "4e", 0.0431, 0.537, 0.2529], ["H", "4e", 0.2097, 0.5815, 0.6075], ["H", "4e", 0.2779, 0.1076, 0.3448], ["H", "4e", 0.2903, 0.228, 0.4029], ["H", "4e", 0.3853, 0.5681, 0.3481], ["H", "4e", 0.4521, 0.6159, 0.664], ["H", "4e", 0.5137, 0.7262, 0.3207], ["N", "4e", 0.0659, 0.7405, 0.651], ["Cl", "4e", 0.218, 0.132, 0.615], ["Cl", "4e", 0.2275, 0.0987, 0.9969], ["Cl", "4e", 0.3064, 0.5696, 0.889]], "relaxed_in": "r²SCAN+rVV10", "starting_structure": "a measured one from the Crystallography Open Database"}, "ground_state": {"method": "r²SCAN+rVV10", "program": "dft", "energy_above_hull_meV_per_atom": 182, "magnetic_order": "none"}, "notes_on_the_results": {"notes": ["By Löwdin's projections, Cl1's p orbital along the axis of Vzz holds 1.26 electrons, and the two across it 1.96 each on average; Cl2's p orbital along the axis of Vzz holds 1.85 electrons, and the two across it 1.93 each on average; Cl3's p orbital along the axis of Vzz holds 1.26 electrons, and the two across it 1.96 each on average. These counts move charge from anions to cations, so they compare only between sites with like neighbours, and to about 0.03 electron. In our tests such counts followed large changes of a gradient, but not always those of about 10%."]}, "run_times": {"this_property": ["r²SCAN+rVV10 single point with electric field gradients (76 atoms, 56 k-points): 22 s on 16 vCPUs (AMD EPYC).", "r²SCAN+rVV10 single point (76 atoms, 56 k-points): 36 s on 16 vCPUs (AMD EPYC).", "Together these used 15 vCPU-minutes."]}}